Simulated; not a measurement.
{"formula": "Pd6Ga2P", "space_group": "P-62m", "property": "orbital make-up of the electronic states", "method": {"name": "r²SCAN, with Löwdin's projections of the states", "program": "our DFT code", "known_error": "In our tests on 61 crystals, our DFT code and VASP agreed within 0.05 eV on a centre and 1 point on a share nine times in ten, but another choice of orbitals often changes a share by 10 to 60% of itself, and typically moves a centre by 0.1 eV, or by 0.3 for an early metal's d and 0.7 for a metal's p."}, "notes": ["Our DFT code projects the states on free atoms' orbitals, made orthogonal by Löwdin's method, and our own script averages over energy, so counts and shares are approximate.", "A shell's centre is the mean energy of the middle 80% of its filled states, over all its element's atoms, and its marks are the means around their 10% and 90% points. Its count includes its share of the bonds, so a formally empty shell has one too.", "Energies are from the Fermi level, and states are counted down to −12 eV, or −17 for Ga 4s, Ga 4p and P 3p. A shell may have gaps between its marks, so its centre is a mean and needn't be a level. Weight in a distant band can pull a mark far out, and the centre too.", "Densities of states are of both spins, and are converged to about 5%, except beside narrow peaks and in dips. Those at the Fermi level are averaged over about 0.1 eV, so beside a steep edge they take in its tail.", "The rest of the states lies in shells that aren't named, such as most elements' outer s, or in no orbital, as between the atoms. Most metals' empty p shells aren't projected on, so their neighbours' counts and shares take in part of that weight."], "values": {"filled_shells": {"Pd 4d": {"electrons_per_atom": 9.2, "centre_eV": -3.08, "lower_mark_eV": -5.3, "upper_mark_eV": -1.4}, "Ga 4s": {"electrons_per_atom": 1.2, "centre_eV": -6.98, "lower_mark_eV": -8.7, "upper_mark_eV": -1.8}, "Ga 4p": {"electrons_per_atom": 2.1, "centre_eV": -3.52, "lower_mark_eV": -6.3, "upper_mark_eV": -0.6}, "P 3p": {"electrons_per_atom": 3.4, "centre_eV": -5.31, "lower_mark_eV": -7.1, "upper_mark_eV": -0.8}}, "states_at_the_fermi_level_per_eV_per_atom": 0.33, "mean_states_per_eV_per_atom_in_ranges_from_the_fermi_level": {"−1.5 to 0 eV": 0.66, "−0.3 to 0 eV": 0.38, "0 to 0.3 eV": 0.25, "0 to 1.5 eV": 0.18}, "shares_at_the_fermi_level_percent": {"Pd 4d": 45, "Ga 4p": 21, "P 3p": 15, "Ga 4s": 6, "the rest": 13}, "states_at_the_fermi_level_per_eV_per_atom_of_its_element": {"Pd 4d": 0.23, "Ga 4s": 0.092, "Ga 4p": 0.32, "P 3p": 0.46}}, "structure": {"cell": {"a": 6.694, "c": 3.374}, "sites": [["Pd", "3f", 0.2524, 0, 0], ["Pd", "3g", 0.6003, 0, 0.5], ["Ga", "2c", "1/3", "2/3", 0], ["P", "1b", 0, 0, 0.5]], "relaxed_in": "r²SCAN", "starting_structure": "a calculated one from the Alexandria database"}, "ground_state": {"method": "r²SCAN", "program": "our DFT code", "energy_above_hull_meV_per_atom": 0, "magnetic_order": "none"}, "notes_on_the_results": {"notes": ["Within 1.5 eV of the Fermi level the density of states, per eV and atom and averaged over about 0.1 eV, is highest (1.48) at −1.40 eV. Within 1.5 eV of the Fermi level it is lowest (0.13) at +0.90 eV."]}, "run_times": {"this_property": ["Our DFT code, r²SCAN single point with density of states (9 atoms, 396 k-points, 2,736-point k-mesh for the density of states): 18 s on 16 vCPUs (AMD EPYC)."]}}